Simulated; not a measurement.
{"step": "MoHOCl2* + H* → MoOCl2* + H2*", "face": "Mo(110)", "about": "Part of a network of reactions for the thermal atomic layer deposition of Mo on itself. The slab was cut from the crystal at rev-vdW-DF2's lattice (a = 3.149 Å), and is 6.7 Å thick, with its lowest 50% of atoms held. In rev-vdW-DF2's tests of this slab with Cl, CO and an adatom, a finer k-mesh than the energies' moved an energy of adsorption by up to 0.03 eV (1.5%), a wider cell (where the site was the same) by 0.02 eV (0.8%), and more held layers by 0.02 eV (0.9%), where the percentages are of those energies' mean size. ", "method": "Plane-wave PAW DFT in our DFT code. rev-vdW-DF2 made the structures and vibrations, from starts that learned potentials proposed, and r²SCAN+rVV10, optB88-vdW and RPBE are single points on those structures. optB88-vdW is close kin to rev-vdW-DF2, so their agreement shows little, and RPBE has no dispersion, so it binds large fragments too weakly. A star marks what is adsorbed. Each fragment is alone in its cell on a clean face, where a film that grows is crowded and rough. Energies are electronic, with no zero-point energy unless they say so. The slab is Mo64, with its lowest 32 atoms held, in a cell of 1.12 nm² by 22.5 Å, with a dipole correction. Its k-mesh is 2×2 shifted for structures and 3×3 for energies, which are extrapolated from a Gaussian smearing of 0.2 eV. Each energy had a search for lower electronic states. rev-vdW-DF2's also tested for a magnet, and the other methods have spin only where it found one. Reactants and products are each at their lowest found, and apart, from runs that aren't among those timed here. For a metal complex that any cycle doses, a whole silane, H2, O2, O3 and N2O, that is only among the forms in which it lands from the gas.", "search": "The learned potential PET-MAD began 36 scans and 80 guesses with the bonds half made, and refined the lowest.", "known_errors": ["Against 9 binding energies of H, O and small molecules on Ru, Rh and Ir, derived from measurements, the mean absolute error was 0.33 eV (29% of the mean size) in rev-vdW-DF2, 0.49 (43%) in r²SCAN+rVV10, 0.33 (29%) in optB88-vdW and 0.29 (25%) in RPBE. In rev-vdW-DF2, all of them were too strong. RPBE's error is mostly that of NH₃ and two alkanes, which it binds too weakly or not at all. In rev-vdW-DF2, 7 differences between them of over 0.2 eV (0.61 on average) were 25% off, and 100% had the right sign. So rev-vdW-DF2 missed our pass mark (0.2 eV and 25%, with differences under 50% off and 85% right in sign). Trends between faces are barely tested. No measured case had a halogen, a precursor or a large ligand, or was on Mo or a compound.", "In all 26 whole reactions that were checked against tabulated enthalpies (of metal halides, carbonyls and RuO₄), all four methods put the way from the gaseous precursor to the film too far uphill, by a mean 1.6 to 1.9 eV a molecule (47% to 57% of the mean size). Their spread doesn't show this error, and how it's shared among the steps is unknown.", "A random 162 steps were searched again on PET-MAD alone, about three times as hard and from another seed. In rev-vdW-DF2 its top was over 0.1 eV lower (about 14% of a typical barrier) in 24, and that much higher in 11. Only 10 of the lower ones were converged saddles that lead to the products, and those were at most 0.5 eV lower.", "As a test of the program alone, VASP made r²SCAN+rVV10 single points on the same structures for 1099 steps of smaller fragments without spin. Its barriers differed from our DFT code's by a mean 0.004 eV (0.6% of their mean size), and by at most 0.03."], "outcome": "Its barrier is unknown, which doesn't show that the step is slow. The search with the potential found no path from these reactants to these products.", "reaction_energy_eV": {"rev-vdW-DF2": 0.88, "r²SCAN+rVV10": 1.03, "optB88-vdW": 0.83, "RPBE": 0.64, "range": "0.39 eV, 46% of their mean size (0.20 eV without RPBE)", "signs": "agree"}, "doubts": ["Some of these results are doubtful; see the notes after them."], "notes_on_the_results": {"doubts": ["MoHOCl2* has a pose 0.14 eV lower in rev-vdW-DF2 that counts as broken, though its Mo–Cl distance is only 3.21 Å, so its energy depends on where a bond is taken to end."]}, "run_times": ["a search for a fragment's poses with the learned potential PET-MAD (69 atoms): 454 s on 16 vCPUs (Intel Xeon).", "a search for a step's saddles with the learned potential PET-MAD (70 atoms): 1,995 s on 16 vCPUs (Intel Xeon)."]}